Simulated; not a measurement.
{"formula": "Sr2CaSe3", "space_group": "Immm", "property": "Bader charges", "method": {"name": "r²SCAN+rVV10, with Bader's analysis of the density", "program": "our DFT code", "known_error": "In our tests on over 100 crystals, our DFT code's and VASP's mean charges of an element differed by 0.01 e in the median, and by about 0.3 e at most, in perchlorates, where our DFT code's match a calculation with all the electrons."}, "notes": ["A Bader charge is not an oxidation state: in a salt it's usually smaller, and in an alloy it also counts how the atoms share the space.", "Our own script averages the atoms' charges, and gives any maximum of the density on a bond between two like atoms of a non-metal or metalloid to those atoms.", "The remaining notes are on the crystal's structure and ground state.", "The gap in r²SCAN+rVV10 is typically 20 to 30% too narrow, by our tests."], "values": {"mean_charges_e": {"Sr": 1.5, "Ca": 1.52, "Se": -1.5}, "mean_basin_volumes_Å3": {"Sr": 19.1, "Ca": 14.5, "Se": 40.2}}, "structure": {"cell": {"a": 4.332, "b": 6.15, "c": 13.011}, "sites": [["Sr", "4i", 0, 0, 0.3326], ["Ca", "2a", 0, 0, 0], ["Se", "2d", 0.5, 0, 0.5], ["Se", "4j", 0.5, 0, 0.1593]], "relaxed_in": "r²SCAN+rVV10", "starting_structure": "a calculated one from the Alexandria database"}, "ground_state": {"method": "r²SCAN+rVV10", "program": "our DFT code", "energy_above_hull_meV_per_atom": 14, "magnetic_order": "none"}, "run_times": {"this_property": ["Our DFT code, r²SCAN+rVV10 single point with Bader charges (6 atoms, 240 k-points): 18 s on 4 vCPUs (AMD EPYC)."]}}